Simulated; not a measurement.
{"formula": "Ba2SrAl2Sb4", "space_group": "C2/m", "property": "relaxed structure and formation energy", "method": {"name": "r²SCAN+rVV10", "program": "dft"}, "notes": ["A learned potential took the relaxation's first steps, and DFT finished it. No distortion of lower symmetry was looked for, except any that an order of spins or orbitals brings, so the crystal may be unstable against one.", "The hull is built from a list of measured and predicted phases of these elements, in the same method. Most of those were relaxed by a learned potential and then loosely by DFT, which in a few left the potential's cell as it was.", "A label such as Sb1 counts that element's sites, in the structure's order.", "The formation energy is relative to bcc Ba, fcc Sr (ferromagnetic in r²SCAN+rVV10, unlike the real metal; the moments lower that metal by about 8 meV per Sr atom), fcc Al and rhombohedral Sb.", "Our list of phases has no other structure of this formula, so none was compared."], "caution": "Some of these results are doubtful; see the notes after them.", "structure": {"cell": {"a": 17.129, "b": 4.473, "c": 8.34, "beta": 109.81}, "sites": [["Ba", "4i", 0.1258, 0, 0.5483], ["Sr", "2a", 0, 0, 0], ["Al", "4i", 0.3299, 0, 0.024], ["Sb", "4i", 0.2117, 0, 0.1875], ["Sb", "4i", 0.4753, 0, 0.2663]], "relaxed_in": "r²SCAN+rVV10", "before_relaxation": {"source": "a calculated one from the Alexandria database", "space_group": "C2/m", "cell": {"a": 17.234, "b": 4.594, "c": 8.293, "beta": 109.6}, "sites": [["Ba", "4i", 0.1286, 0, 0.5537], ["Sr", "2a", 0, 0, 0], ["Al", "4i", 0.3302, 0, 0.0218], ["Sb", "4i", 0.2112, 0, 0.1864], ["Sb", "4i", 0.4772, 0, 0.2704]]}}, "values": {"formation_energy_eV_per_atom": -0.916, "energy_above_hull_meV_per_atom": 15, "cohesive_energy_eV_per_atom": 3.7, "band_gap_eV": 0.05, "gap_is_direct": false, "least_direct_gap_eV": 0.13, "density_g_per_cm3": 4.99, "volume_Å3_per_atom": 33.4, "magnetic_order": "none", "formation_energy_with_spin_orbit_eV_per_atom": -0.916, "band_gap_with_spin_orbit_eV": 0.0, "states_at_fermi_level_with_spin_orbit_per_eV_per_atom": 0.009, "dimensions_of_bonding": 3, "is_polar": false, "nearest_neighbours_Å": {"Al–Sb": 2.62, "Sr–Sb": 3.28, "Ba–Sb": 3.49}, "neighbours": {"Ba": "7 Sb at 3.49 to 3.77 Å", "Sr": "6 Sb (4 at 3.28 and 2 at 3.43 Å) and 4 Al at 3.73 Å", "Al": "4 Sb (1 at 2.62, 2 at 2.79 and 1 at 2.80 Å), 2 Al at 3.45 Å and 2 Sr at 3.73 Å", "Sb1": "3 Al (2 at 2.79 and 1 at 2.80 Å), 1 Sr at 3.43 Å and 3 Ba (2 at 3.67 and 1 at 3.77 Å)", "Sb2": "1 Al at 2.62 Å, 2 Sr at 3.28 Å and 4 Ba (2 at 3.49 and 2 at 3.61 Å)"}, "shortest_distances_of_other_pairs_Å": {"Sb–Sb": 3.7}, "lowest_mixture_of_other_formulas": [{"formula": "Ba7Al4Sb9", "space_group": "Pmmn", "share_of_atoms": 0.635, "formation_energy_eV_per_atom": -0.989, "structure_is_from": "the Materials Project"}, {"formula": "Sr3Al2Sb4", "space_group": "C2/c", "share_of_atoms": 0.333, "formation_energy_eV_per_atom": -0.893, "structure_is_by_analogy": true}, {"formula": "AlSb", "space_group": "F-43m", "share_of_atoms": 0.021, "formation_energy_eV_per_atom": -0.238, "structure_is_from": "the Materials Project"}, {"formula": "Al", "share_of_atoms": 0.011}], "energy_above_that_mixture_meV_per_atom": 15}, "notes_on_the_results": {"notes": ["The values with spin–orbit coupling rest on a further run, with no atom moved. All the others leave it out. The states at the Fermi level that it has with the coupling are averaged over about 0.1 eV, and the mesh of k-points doesn't resolve so few.", "With a gap as narrow as this crystal's, r²SCAN+rVV10 can put the wrong valley lowest, as it does in Ge.", "No moments survive from a start with parallel spins.", "The band gap is indirect, from a point near k = (1, 0.12, 0) to the zone-boundary point k = (1, 0, 0). At their nearest, the two edges' k-points lie 0.17 Å⁻¹ apart. The least direct gap lies at the zone-boundary point k = (1, 0, 0). Here k is in the reciprocal axes of the conventional cell.", "With spin–orbit coupling any gap is at most 0.05 eV.", "In r²SCAN+rVV10, a gap as narrow as this crystal's is often half the real one, or less."], "on_the_method": {"known_error": "On compounds with a large volume per atom in our tests, it missed measured formation enthalpies by 0.06 eV per atom and volumes by 1.7% on average. Its competing phases and elements may have used any of our builds. Put on one zero, their energies agreed within 0.13 meV per atom in nine of ten, but about one magnetic run in fifty ended in another state."}}, "run_times": {"relaxation_and_ground_state": ["The learned potential PET-MAD, first guess at the structure, which DFT may not use (9 atoms): 14 s on 4 vCPUs (AMD EPYC).", "r²SCAN+rVV10 single point, 4 runs (9 atoms): from 8 s (48 k-points, light settings) to 17 s (48 k-points, spin-polarised, light settings) on 4 vCPUs (AMD EPYC), summing to 52 s.", "r²SCAN+rVV10 single point, 2 runs (9 atoms): 6 s (144 k-points) and 11 s (360 k-points) on 16 vCPUs (AMD EPYC).", "r²SCAN+rVV10 relaxation (9 atoms, 64 k-points, 7 steps): 14 s on 16 vCPUs (AMD EPYC).", "r²SCAN+rVV10 single point with band energies (9 atoms, 80 k-points, bands at 143 k-points): 14 s on 16 vCPUs (AMD EPYC).", "r²SCAN+rVV10 single point with band energies, 2 runs (9 atoms, 80 k-points): 15 s (bands at 14 k-points) and 15 s (bands at 15 k-points) on 4 vCPUs (AMD EPYC).", "r²SCAN+rVV10+SOC single point with band energies, 2 runs (9 atoms, 48 k-points): 13 s (bands at 11 k-points) and 17 s (with a search for the band edges over many further k-points) on 16 vCPUs (AMD EPYC).", "r²SCAN+rVV10+SOC single point with density of states (9 atoms, 80 k-points, 640-point k-mesh for the density of states): 2.5 min on 16 vCPUs (AMD EPYC).", "Together these used 66 vCPU-minutes."]}}